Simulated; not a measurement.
{"formula": "FeSe2", "space_group": "Pnnm", "property": "the bulk modulus, at the volume where the RPA's energy is least", "method": {"name": "the RPA on the bulk modulus, starting from the crystal as relaxed in r²SCAN", "program": "VASP 6.6.1; our DFT code", "by_quantity": ["bulk modulus: RPA"], "in_general": "Exact exchange plus correlation in the random-phase approximation (RPA), on r²SCAN's orbitals, at five volumes, without vibrations. The ground state's own method gives the curve's shape. Against measurements listed by Goldzak et al. (2022) and Levämäki et al. (2014), it missed on average by 2% for seven simple insulators, 4% for ten nonmagnetic transition metals and 7% for five soft metals. r²SCAN missed by 3, 8 and 6%. VASP gives the exchange and correlation energies, or our DFT code for a soft metal, and in a check the other repeats them. Our own scripts choose the cells, combine and extrapolate the runs, and fit the curve.", "caveats": ["The error is judged from the energies' scatter and their changes with the settings, and from the error of the volume, on which a modulus depends steeply. It leaves out the RPA's own error."]}, "notes": ["VASP calculated the energy by the RPA, with exact exchange, on r²SCAN's orbitals, at 13.47, 14.88, 16.45, 18.18 and 20.09 Å³ per atom. The cell's shape changes as it does under a slight pressure in r²SCAN. At each volume, r²SCAN relaxed the atoms.", "The error is judged from the energies' scatter and their changes with the settings, and from the error of the volume, on which a modulus depends steeply. It leaves out the RPA's own error. The calculations went as far as 36 k-points."], "structure": {"cell": {"a": 4.783, "b": 5.759, "c": 3.583}, "sites": [["Fe", "2a", 0, 0, 0], ["Se", "4g", 0.2134, 0.3697, 0]], "relaxed_in": "r²SCAN", "starting_structure": "a measured one from the Crystallography Open Database"}, "values": {"bulk_modulus_by_the_RPA_in_GPa": 124}, "notes_on_the_results": {"notes": ["Bulk modulus by the RPA: 124 ± 7 GPa, at zero pressure and without vibrations. That is at 16.52 Å³ per atom, where its energy is least.", "From the same cells r²SCAN gives 125 GPa, at its own 16.45 Å³ per atom. The two methods' own moduli differ by no more than the error, so this doesn't settle which is the larger.", "At those volumes the RPA's energy lies 321, 80, 0, 54 and 207 meV per atom above the lowest of them, and r²SCAN's figures are 308, 70, 0, 58 and 214.", "r²SCAN's curve is scaled and tilted to fit the RPA's energies, which scatter about it by 2.5 meV per atom. The symmetry is kept, so nothing here tests whether the crystal is stable."], "on_the_method": {"uncertainty_of_the_calculation": {"bulk modulus": "7 GPa"}}}, "run_times": {"this_calculation": ["Our DFT code, r²SCAN relaxation in a fixed cell, 7 runs (6 atoms, 400 k-points): from 17 s to 64 s (both of those: 3 steps) on 4 vCPUs, summing to 3.6 min.", "Our DFT code, r²SCAN relaxation in a fixed cell (6 atoms, 400 k-points, 3 steps): 10 s on 16 vCPUs (AMD EPYC)."]}}